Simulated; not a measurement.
{"formula": "LaAl", "space_group": "Cmcm", "property": "relaxed structure and ground state", "method": {"name": "B3LYP", "program": "dft", "in_general": "The crystal is relaxed with density functional theory in a plane-wave PAW code, using B3LYP, a hybrid functional that was fitted to molecules, with a fifth of exact exchange, with spin. DFT starts from a learned potential's guess (PET-MAD or PET-OMat) where that lies near the starting structure, and from the starting structure too where the guess goes far. A few collinear magnetic orders are tried wherever a moment survives, and the relaxation keeps the starting symmetry unless such an order lowers it. All this is at 0 K, for perfectly ordered crystals, without zero-point energy, spin–orbit coupling, a Hubbard U or long-range dispersion forces. Here r²SCAN relaxes each crystal first and searches its magnetic orders. B3LYP then relaxes it again on a coarser k-mesh, and its energy is corrected to the usual mesh by the change that r²SCAN shows between the two. In HSE06, where we tested it, that leaves an error of about 2 meV per atom in an insulator, and up to 20 in a metal. Where both functionals give a crystal no moments and a gap of over 0.15 eV, and r²SCAN shows that the coarser mesh displaces its structure, that is corrected in the same way."}, "notes": ["B3LYP began from r²SCAN's result, and ran on a coarser k-mesh. Its energy is corrected to the usual mesh by the change that r²SCAN shows between the two, which in a metal leaves it uncertain by 5 to 20 meV per atom."], "structure": {"cell": {"a": 9.584, "b": 7.861, "c": 5.885}, "sites": [["La", "8g", 0.1774, 0.3387, 0.25], ["Al", "4a", 0, 0, 0], ["Al", "4c", 0, 0.7002, 0.25]], "relaxed_in": "B3LYP", "starting_structure": "a calculated one from the Materials Project", "before_relaxation": {"space_group": "Cmcm", "cell": {"a": 9.471, "b": 7.795, "c": 5.742}, "sites": [["La", "8g", 0.1774, 0.3357, 0.25], ["Al", "4a", 0, 0, 0], ["Al", "4c", 0, 0.6983, 0.25]]}}, "values": {"volume_Å3_per_atom": 27.71, "density_g_per_cm3": 4.97, "formation_energy_eV_per_atom": -0.525, "band_gap_eV": 0.0, "magnetic_order": "none"}, "notes_on_the_results": {"notes": ["Relaxed LaAl: space group Cmcm, 8 atoms in the primitive cell, 27.71 Å³ per atom, 4.97 g/cm³", "Neighbours: La has 8 Al at 3.28 to 3.65 Å and 5 La (1 at 3.40, 2 at 3.54 and 2 at 3.88 Å). Al1 has 4 Al (2 at 2.78 and 2 at 2.94 Å) and 8 La (4 at 3.48 and 4 at 3.65 Å) [icosahedron]. Al2 has 2 Al at 2.78 Å (64° apart) and 8 La (2 at 3.28, 2 at 3.31 and 4 at 3.41 Å).", "Formation energy: −0.525 eV per atom, from double hcp La (space group P6_3/mmc) and fcc Al (space group Fm-3m).", "Magnetism: no moments. No lower state with moments came from a search in r²SCAN.", "r²SCAN had relaxed the crystal to 26.56 Å³ per atom.", "Band gap (B3LYP): none, so it is a metal."]}, "run_times": {"this_calculation": ["r²SCAN single point, 7 runs (8 atoms): from 9 s (75 k-points) to 21 s (420 k-points) on 4 vCPUs, summing to 1.7 min.", "r²SCAN relaxation (8 atoms, 180 k-points, 5 steps): 7 s on 16 vCPUs (AMD EPYC).", "B3LYP relaxation (8 atoms, 75 k-points, 5 steps): 3.6 min on 16 vCPUs (AMD EPYC).", "Together these used 66 vCPU-minutes."]}}